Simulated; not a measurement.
{"formula": "CoV2F9", "space_group": "C2", "property": "magnetic ground state among collinear orders", "method": {"name": "r²SCAN+U (U = 2.3 eV on Co and 1 eV on V)", "program": "dft", "known_error": "On oxides and halides with a U in our tests, it told rightly whether a magnet has a net moment or is an antiferromagnet in 158 of 184, missed measured ordered moments by 0.3 μB on average, and gave an order to 10 of 11 that really have none. Its competing phases and elements may have used one too. Put on one zero, their energies agreed within 0.13 meV per atom in nine of ten, but about one magnetic run in fifty ended in another state."}, "notes": ["The moments are spins alone, and a site's is that within a sphere whose radius is about 0.4 of its atom's shortest bond.", "A label such as F2 counts that element's sites, in the structure's order.", "The polarisation is averaged over about 0.1 eV.", "With a U, an order of the d orbitals can distort a crystal far more than it really does."], "caution": "Some of these results are doubtful; see the notes after them.", "values": {"magnetic_order": "ferromagnetic", "kind_of_order_is_decided_in_this_method": true, "net_moment_μB_per_formula_unit": 6.0, "magnetisation_T": 0.41, "site_moments_μB": {"Co": 2.63, "V": 1.17, "F2": 0.04}, "spin_polarisation_at_fermi_level_percent": 100, "whole_band_gap_of_the_insulating_spin_eV": 2.82, "list_of_orders": [{"order": "parallel spins", "energy_meV_per_magnetic_atom": 0}, {"order": "spins opposed in 2/3 of the Co–V pairs at 3.85 Å, none of the V–V pairs at 3.86 Å and all at 3.88 Å", "energy_meV_per_magnetic_atom": 5.2}, {"order": "Co opposed to V (spins opposed in all of the Co–V pairs at 3.85 Å, none of the V–V pairs at 3.86 Å and none at 3.88 Å)", "energy_meV_per_magnetic_atom": 5.2}, {"order": "spins opposed in all of the Co–V pairs at 3.85 Å, all of the V–V pairs at 3.86 Å and all at 3.88 Å", "energy_meV_per_magnetic_atom": 60}]}, "structure": {"cell": {"a": 9.477, "b": 5.459, "c": 6.663, "beta": 90.05}, "sites": [["Co", "2a", 0, 0, 0], ["V", "4c", 0.1674, 0.4992, 0.3323], ["F", "2b", 0, 0.4885, 0.5], ["F", "4c", 0.0861, 0.7514, 0.1812], ["F", "4c", 0.0875, 0.2686, 0.1719], ["F", "4c", 0.1715, 0.0106, 0.8223], ["F", "4c", 0.2456, 0.7337, 0.5082]], "relaxed_in": "r²SCAN+U (U = 2.3 eV on Co and 1 eV on V)", "starting_structure": "a calculated one, made by putting other elements into a structure from the Materials Project or the Crystallography Open Database and relaxing it with the learned potential PET-OMat"}, "ground_state": {"method": "r²SCAN+U", "program": "dft", "energy_above_hull_meV_per_atom": 31}, "notes_on_the_results": {"notes": ["By their coarse meshes of k-points, the list's energies can be several meV off.", "The crystal's relaxation began in space group P-3m1 with 12 atoms in the primitive cell, and didn't keep that symmetry.", "The pairs that F bridges at over 140° are Co–F–V at 3.85 Å (175 to 178°); and V–F–V at 3.86 Å (174°) and 3.88 Å (177°).", "This is the lowest state found from 12 collinear starts. The list's distances and energies, per Co or V atom, are from rougher runs with fewer k-points, on the structure relaxed from parallel spins. With the two compared states relaxed and with the full k-points, the best other state lies 5.2 meV per Co or V atom higher. The list leaves out further states, from +6.1 up.", "The electrons with a U may settle in several states, and this is the lowest that a search found in this cell. The orbitals with a U have less symmetry than the starting structure, and the atoms were free to follow. A run that starts from free atoms' orbitals, with high parallel spins, ends instead in another metallic state. That lies 11 meV per atom above the lowest state that a search of the orbitals finds, with both on a starting guess that a learned potential had relaxed and DFT hadn't.", "The ground state's Fermi level lies about 0.3 eV below a gap of about 0.7 eV, with 1 hole between them for every 12 atoms. It is a half-metal, with its gap in the minority spin.", "The crystal comes out as a metal with its U, which suits insulators: a U favours moments, and an order of charges or orbitals that would open a gap can be missed."]}}